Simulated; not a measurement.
{"formula": "NiGa2Cl8", "space_group": "C2/c", "property": "electric field gradients and quadrupole couplings", "method": {"name": "r²SCAN+U+rVV10 (U = 2.4 eV on Ni)", "program": "our DFT code", "known_error": "In our tests on 74 crystals, none a known magnet or with a U, 83 quadrupole couplings lay typically 10% from the measured ones, but small ones can be far off, and in four salts with nearly degenerate d orbitals Fe's Mössbauer splittings were mostly 1.6 to 3 times too large."}, "notes": ["The gradients are for atoms at rest. Vzz is the tensor's principal value of largest size. A coupling is the size of eQVzz/h, for the isotope's tabulated quadrupole moment Q (Stone, IAEA, INDC(NDS)-0833, 2021). A site's number counts its element's sites in the structure's order.", "The gradient at Ni is less sure than the known error says. In our repeats of gradients over 0.3 × 10²¹ V/m² that passed our other checks, our DFT code's and VASP's sizes differed by over a quarter at 17 of 48 sites of Ni and 12 of 44 of Ir, against 4% of all others.", "The gradients are those of the magnetic state, whose order, uneven filling of the orbitals or slight distortion can give a site a gradient or an asymmetry that the structure's symmetry forbids. Where it makes a site's atoms differ, the largest is given. An NQR line leaves out the hyperfine field of that order, which would split it.", "The remaining notes are on the crystal's structure and ground state.", "In our tests on five chlorides and bromides, the gap in r²SCAN with a U was up to 1.5 eV too narrow.", "r²SCAN+U+rVV10 can choose the wrong magnetic order, or give one to a crystal that really has none."], "caution": "Some of these results are doubtful; see the notes after them.", "structure": {"cell": {"a": 16.853, "b": 7.423, "c": 11.56, "beta": 131.81}, "sites": [["Ni", "4e", 0, -0.0078, 0.25], ["Ga", "8f", 0.0881, 0.2533, 0.5358], ["Cl", "8f", 0.0735, 0.223, 0.1963], ["Cl", "8f", 0.0866, 0.248, 0.725], ["Cl", "8f", 0.1557, 0.0057, 0.5227], ["Cl", "8f", 0.1654, 0.4938, 0.5565]], "relaxed_in": "r²SCAN+U+rVV10 (U = 2.4 eV on Ni)", "starting_structure": "a calculated one from the Materials Project"}, "values": {"sites": {"Ni": {"Vzz_1e21_V_per_m2": -1.11, "asymmetry": 0.02, "isotope": "61Ni", "quadrupole_coupling_size_MHz": 4.36, "highest_NQR_line_MHz": 2.18}, "Ga": {"Vzz_1e21_V_per_m2": -4.98, "asymmetry": 0.67, "isotope": "69Ga", "quadrupole_coupling_size_MHz": 20.6, "highest_NQR_line_MHz": 11.0}, "Cl1": {"Vzz_1e21_V_per_m2": -13.9, "asymmetry": 0.91, "Vzz_axis": "at 89° to its shortest bond (to Ga)", "isotope": "35Cl", "quadrupole_coupling_size_MHz": 27.4, "highest_NQR_line_MHz": 15.5}, "Cl2": {"Vzz_1e21_V_per_m2": 17.3, "asymmetry": 0.55, "Vzz_axis": "towards a neighbouring Ga", "isotope": "35Cl", "quadrupole_coupling_size_MHz": 34.1, "highest_NQR_line_MHz": 17.9}, "Cl3": {"Vzz_1e21_V_per_m2": -14.2, "asymmetry": 0.89, "Vzz_axis": "at 89° to its shortest bond (to Ga)", "isotope": "35Cl", "quadrupole_coupling_size_MHz": 28.0, "highest_NQR_line_MHz": 15.7}, "Cl4": {"Vzz_1e21_V_per_m2": 20.4, "asymmetry": 0.05, "Vzz_axis": "towards a neighbouring Ga", "isotope": "35Cl", "quadrupole_coupling_size_MHz": 40.3, "highest_NQR_line_MHz": 20.2}}}, "ground_state": {"method": "r²SCAN+U+rVV10", "program": "our DFT code", "energy_above_hull_meV_per_atom": 0, "magnetic_order": "antiferromagnetic", "kind_of_order_is_decided_in_this_method": false}, "notes_on_the_results": {"notes": ["By Löwdin's projections, Cl2's p orbital along the axis of Vzz holds 1.62 electrons, and the two across it 1.89 each on average; Cl3's p orbital along the axis of Vzz holds 1.93 electrons, and the two across it 1.73 each on average; Cl4's p orbital along the axis of Vzz holds 1.59 electrons, and the two across it 1.91 each on average. These counts move charge from anions to cations, so they compare only between sites with like neighbours, and to about 0.03 electron. In our tests such counts followed large changes of a gradient, but not always those of about 10%.", "Where the asymmetry is near 1, Vzz's sign and axis say little.", "The remaining notes are on the crystal's structure and ground state.", "The magnetic order is undecided, since the lowest states are too close to rank with confidence."]}, "run_times": {"this_property": ["Our DFT code, r²SCAN+U+rVV10 single point with electric field gradients (22 atoms, 75 k-points, spin-polarised): 1.8 min on 16 vCPUs (AMD EPYC).", "Our DFT code, r²SCAN+U+rVV10 single point (22 atoms, 75 k-points, spin-polarised): 97 s on 16 vCPUs (AMD EPYC).", "Together these used 55 vCPU-minutes."]}}